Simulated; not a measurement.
{"formula": "Ni3Sn", "space_group": "Pmmn", "property": "surface energy and work function", "of": {"face": "(1 0 0)", "termination": "Ni3Sn, with Ni3Sn at 2.11 Å beneath it as cut"}, "method": {"name": "r²SCAN on a slab", "program": "dft", "known_error": "In our r²SCAN tests, work functions were 0.2 eV too low on average and up to 0.7 (37 faces of 16 crystals), and five elements' mean surface energies within 21% of measurement; compounds' are untested."}, "notes": ["The slab has no spin, so any moment that Ni would take up at the face is left out.", "The surface stress is rough: in our test on one face of a metal, it went from 0.8 to 1.9 N/m with the mesh and the thickness.", "The cut breaks 25.3 Ni–Ni (2.56 to 2.60 Å) and 25.3 Ni–Sn (2.60 to 2.68 Å) bonds per nm², for the two new faces together.", "The slab is bare and stoichiometric. A learned potential (PET-OMat) chose its cut and starting positions, from which r²SCAN relaxed it. A reconstruction may have been missed, and no other thickness was tried.", "The values leave out spin–orbit coupling.", "The remaining notes are on the crystal's structure and ground state.", "A real form can lie above another if it is made at high pressure or temperature. DFT can also misrank two forms, as r²SCAN puts rutile above anatase, and hcp Co above bcc."], "caution": "The crystal's structure or ground state is in some doubt; see the notes after the results.", "structure": {"origin_choice": 2, "cell": {"a": 4.226, "b": 5.279, "c": 4.494}, "sites": [["Ni", "2a", 0.25, 0.25, 0.1958], ["Ni", "4e", 0.25, 0.5022, 0.6691], ["Sn", "2b", 0.25, 0.75, 0.1708]], "relaxed_in": "r²SCAN", "starting_structure": "a calculated one from the Materials Project", "slab": {"atoms": 24, "thickness_A": 12.7, "surface_cell": {"a": 4.49, "b": 5.28, "gamma": 90.0}}}, "values": {"surface_energy_J_per_m2": 1.58, "work_function_eV": 4.79, "tensile_surface_stress_averaged_over_directions_N_per_m": 3.7, "outer_atoms_move_out_from_slab_middle_A": {"Ni": -0.07, "Sn": 0.16}}, "ground_state": {"method": "r²SCAN", "program": "dft", "energy_above_hull_meV_per_atom": 14, "magnetic_order": "none"}, "notes_on_the_results": {"notes": ["The remaining notes are on the crystal's structure and ground state.", "Another structure of this formula, a measured one (COD 9014799) in space group Pm-3m, lies 9 meV per atom below the crystal."]}, "run_times": {"this_property": ["The learned potential PET-OMat, first guess at the structure, which DFT may not use (8 atoms): 10 s on 4 vCPUs (AMD EPYC).", "The learned potential PET-OMat, screening and relaxations of candidate slabs, 3 runs (at most 112 atoms): from 18 s (1 face) to 87 s (12 faces) on 16 vCPUs (Intel Xeon), summing to 2.3 min.", "r²SCAN relaxation in a fixed cell, 5 runs (cell with vacuum): from 21 s (24 atoms, 63 k-points, 4 steps) to 2.1 min (48 atoms, 45 k-points, 5 steps) on 16 vCPUs (AMD EPYC), summing to 4.8 min.", "r²SCAN single point, 9 runs: from 14 s (8 atoms, 13×13×13 k-mesh) to 2.9 min (48 atoms, 91 k-points, cell with vacuum) on 16 vCPUs (AMD EPYC), summing to 7.5 min.", "Together these used 3.9 vCPU-hours.", "These runs were for 5 cuts of its faces together."]}}